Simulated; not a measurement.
{"formula": "Ba2CuF6", "space_group": "I4/mmm", "property": "altermagnetism and spin splitting", "method": {"name": "r²SCAN", "program": "dft", "known_error": "Its classing of a given order agreed with a second analysis for all 137 antiferromagnets in our tests, so it is as sure as the calculated order and structure."}, "notes": ["In the calculated order, spins are opposed in half of the Cu–Cu pairs at 4.18 Å and in all at 5.91 Å. The real crystal's pattern can be another.", "The remaining notes are on the crystal's structure and ground state.", "A measured crystal that otherwise matches it is reported with a distortion to a lower symmetry, which the calculated one lacks.", "A real form can lie above another if it is made at high pressure or temperature. DFT can also misrank two forms, as r²SCAN puts rutile above anatase, and hcp Co above bcc.", "r²SCAN can choose the wrong magnetic order, or give one to a crystal that really has none."], "caution": "The crystal's structure or ground state is in some doubt; see the notes after the results.", "values": {"is_altermagnet": false, "largest_spin_moment_within_a_sphere_μB": 0.74}, "structure": {"cell": {"a": 4.181, "c": 15.354}, "sites": [["Ba", "4e", 0, 0, 0.352], ["Cu", "2a", 0, 0, 0], ["F", "4c", 0, 0.5, 0], ["F", "4d", 0, 0.5, 0.25], ["F", "4e", 0, 0, 0.1206]], "relaxed_in": "r²SCAN", "starting_structure": "a calculated one from the Materials Project"}, "ground_state": {"method": "r²SCAN", "program": "dft", "energy_above_hull_meV_per_atom": 12, "magnetic_order": "antiferromagnetic"}, "notes_on_the_results": {"notes": ["It isn't an altermagnet, since a translation takes one spin's atoms to the other's, which makes the two spins' bands the same at every k-point. None of the orders that were searched is one.", "The remaining notes are on the crystal's structure and ground state.", "The crystal lies 12 meV per atom above another structure of this formula, a measured one (COD 7221242) in space group Cmce.", "Without a U, the gap in r²SCAN of a compound with moments on an open d shell can be several times too narrow."]}}